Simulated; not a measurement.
{"formula": "PrNiIn4", "space_group": "Cmcm", "property": "optical response and colour of a metal", "method": {"name": "r²SCAN", "program": "our DFT code", "known_error": "In our tests on 21 metals, its reflectance near 633 nm missed the measured one by 4 percentage points in the median, but by 19 to 28 in copper, TiN and AuAl₂, and in an earlier test by 38 in VN."}, "notes": ["The spectrum is that of independent particles, without local fields or spin–orbit coupling. The free electrons' damping isn't calculated, but taken as 0.1 eV. The transitions between bands are smeared by 0.1 eV, and their lifetimes, which would smooth peaks and dips, are left out.", "A reflectance is a flat surface's at normal incidence, and the colour is that of its mirror reflection in daylight. They and ε are means over polarisations. The film is free-standing and has that mean ε, and the sunlight is AM1.5G. The sphere is far smaller than the wavelength, and a value for a range is a mean over photon energy.", "The 4f electrons of Pr are held in the core, so every transition from or to them is missing.", "The lowest plasmon is taken as the first energy at which ε₁ rises through zero with an ε₂ under 2, or under 5 if that zero is sharp. The strongest peak of energy loss can lie far higher. Over 8 eV ε₁ often grazes zero, so the plasmon can be many eV wide, and another zero could have counted. Its energy hasn't been tested against measurement.", "The remaining notes are on the crystal's structure and ground state.", "Pr is calculated as trivalent, with its 4f electrons held in the core, so their moment and levels are left out. Its PAW file is pslibrary's, regenerated with an added f projector that was set by agreement with VASP."], "values": {"unscreened_plasma_energy_of_free_electrons_eV": 4.13, "least_unscreened_plasma_energy_over_polarisations_eV": 3.18, "polarisation_of_plasmon_and_onset": "along a", "lowest_plasmon_eV": 12.14, "interband_onset_eV": null, "reflectance_percent": {"450 nm": 60, "550 nm": 61, "633 nm": 59, "650 nm": 59}, "permittivity_at_633_nm": {"ε1": -2.4, "ε2": 27}, "interband_ε2": {"0.5 eV": 73, "0.75 eV": 50, "1 eV": 42, "1.25 eV": 34, "1.5 eV": 30, "2 eV": 26, "3 eV": 16, "5 eV": 7.2}, "plasmonic_quality_−ε1/ε2_at_633_nm": 0.09, "colour_CIELAB": {"L*": 82, "a*": -1, "b*": 0, "C*": 1}, "sunlight_absorbed_by_an_opaque_piece_percent": 36, "daylight_through_a_10_nm_film_percent": 17, "width_of_hyperbolic_range_eV": 0.0, "absorption_of_a_small_sphere_in_water_um2_per_um3": {"400 to 700 nm": 12, "700 to 1350 nm": 4.4}, "mean_interband_ε2_from_800_to_2500_nm": 43}, "structure": {"cell": {"a": 4.457, "b": 16.854, "c": 7.22}, "sites": [["Pr", "4c", 0, 0.3835, 0.25], ["Ni", "4c", 0, 0.7259, 0.25], ["In", "4a", 0, 0, 0], ["In", "4c", 0, 0.5761, 0.25], ["In", "8f", 0, 0.1895, 0.0484]], "relaxed_in": "r²SCAN", "starting_structure": "a calculated one from the Materials Project"}, "ground_state": {"method": "r²SCAN", "program": "our DFT code", "energy_above_hull_meV_per_atom": 0, "magnetic_order_without_4f_moments": "none"}, "notes_on_the_results": {"notes": ["The free electrons' plasma energy is 4.13 eV (4.8 along a, 3.2 along b and 4.3 along c). The plasmon is given for light polarised along a, where the crystal conducts best. That polarisation's ε₁ first rises through zero at 1.82 eV, but with an ε₂ of 21 that is too damped to count as a plasmon. The lowest zero that is sharp, or has little loss, is the plasmon at 12.14 eV.", "For light polarised along a, the ε₂ of the transitions between bands is already over 1 at 0.3 eV, the lowest energy that is looked at, so no onset is given. A clear window, in which it stays under 1 just above the plasmon, is looked for only where the plasmon lies under 5 eV.", "At 633 nm, by axis, ε is 1.9 + 22i along a, −6.7 + 32i along b and −2.4 + 26i along c. Depending on the polarisation, it reflects 54% along a, 65% along b and 60% along c, a contrast of 11 points.", "The absorption of a small sphere of it in water has no strong, clear peak between 0.5 and 5 eV, but rises to 71 μm² per μm³ by 5 eV. The sphere's plasmon needs ε₁ near −3.5 and a small ε₂.", "From 0.43 eV to 1.59 eV, ε₁ is negative for one polarisation and positive for another, and that is the widest of several such stretches. But to count as hyperbolic it has to be larger in size than ε₂ in both, and no such range is 0.05 eV wide. Within that stretch it comes nearest at 0.84 eV, where ε is −29 + 46i along a, 5.0 + 56i along b and −8.4 + 45i along c."]}, "run_times": {"this_property": ["Our DFT code, r²SCAN single point with independent-particle optics (12 atoms, 240 k-points, 97 empty bands): 72 min on 4 vCPUs (AMD EPYC)."]}}